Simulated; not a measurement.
{"series": "Core levels after a step on bare wurtzite ZnO(10-10): a precursor of Al dissociates at its bond to Me", "what_changes": "the rest of the precursor", "about": "These values are gathered from the members' own records, and the series may have further members that aren't given here. A pair of members is compared in the methods that have both. The methods disagree on it if two put it in opposite orders, each by more than any stated margin, and it's otherwise too close to tell if one is within that margin. Signs are counted likewise. A percentage is null where the mean size is within the margin. Agreement between methods doesn't show that they're right.", "quantities": [{"quantity": "Al 2p3/2 binding energy from the clean face's vacuum level, in eV", "methods_and_checks": ["Plane-wave PAW DFT in VASP 6.6.1, as the difference of total energies with and without a core hole, corrected on a surface for the hole's periodic images. Each functional takes the same structure, which r²SCAN+rVV10 in our DFT code relaxed, mostly from a learned potential's proposal. Each element's binding energies are tied to one measured line, so the functionals' agreement on their size shows little, and it's their changes between members that test them. The runs have a frozen core, and on our test molecules r²SCAN's 2p shifts of Al, Si, P and S were on average 6 to 7% larger than all-electron PySCF's, by up to 0.6 eV, and some metals' were off by as large a share or more. A small shift whose initial- and final-state parts nearly cancel can be off by a larger one. A member with unlike atoms of an element gives the sort that its note names. Unless the quantity names an element, that atom can be of another element from one member to the next, as the one that binds comes first. Outside metals each face has its own zero, its vacuum level, so a change of binding energy between faces includes that of their potentials, and spectra wouldn't show it as it stands. Members can differ in their site and coverage, and their own records have the known errors."], "members": [{"member": "AlMe₂(OiPr) monomer", "note": "2p3/2 of Al in C4H10AlO, bonded to O and C, and to 2 O of the surface; its sort is unchecked against measurements", "r²SCAN": 78.92, "HSE06": 78.85, "PBEsol": 78.78}, {"member": "AlMe₃ monomer", "note": "2p3/2 of Al in C2H6Al, bonded to 2 C, and to 2 O of the surface; its sort is unchecked against measurements", "r²SCAN": 78.6, "HSE06": 78.53, "PBEsol": 78.48}], "agreement": {"margin": 0.1, "all methods": {"on_each_member's_sign": {"agree": 2, "disagree": 0}, "on_each_pair's_order": {"agree": 1, "disagree": 0}}, "HSE06 against r²SCAN": {"on_each_member's_sign": {"agree": 2, "disagree": 0}, "on_each_pair's_order": {"agree": 1, "disagree": 0}, "mean_difference": -0.07, "mean_absolute_difference_as_percent_of_the_mean_size": 0.1, "mean_absolute_difference_in_changes_between_members_as_percent_of_their_mean_size": 0.0}, "PBEsol against r²SCAN": {"on_each_member's_sign": {"agree": 2, "disagree": 0}, "on_each_pair's_order": {"agree": 1, "disagree": 0}, "mean_difference": -0.13, "mean_absolute_difference_as_percent_of_the_mean_size": 0.2, "mean_absolute_difference_in_changes_between_members_as_percent_of_their_mean_size": 6.3}}}, {"quantity": "C 1s binding energy from the clean face's vacuum level, in eV", "methods_and_checks": ["Plane-wave PAW DFT in VASP 6.6.1, as the difference of total energies with and without a core hole, corrected on a surface for the hole's periodic images. Each functional takes the same structure, which r²SCAN+rVV10 in our DFT code relaxed, mostly from a learned potential's proposal. Each element's binding energies are tied to one measured line, so the functionals' agreement on their size shows little, and it's their changes between members that test them. The runs have a frozen core, and on our test molecules r²SCAN's 2p shifts of Al, Si, P and S were on average 6 to 7% larger than all-electron PySCF's, by up to 0.6 eV, and some metals' were off by as large a share or more. A small shift whose initial- and final-state parts nearly cancel can be off by a larger one. A member with unlike atoms of an element gives the sort that its note names. Unless the quantity names an element, that atom can be of another element from one member to the next, as the one that binds comes first. Outside metals each face has its own zero, its vacuum level, so a change of binding energy between faces includes that of their potentials, and spectra wouldn't show it as it stands. Members can differ in their site and coverage, and their own records have the known errors."], "members": [{"member": "AlMe₂(OiPr) monomer", "note": "1s of C in CH3, bonded to 3 H, and to Zn of the surface; its sort is unchecked against measurements", "r²SCAN": 287.85, "HSE06": 287.8, "PBEsol": 288.0}, {"member": "AlMe₃ monomer", "note": "1s of C in CH3, bonded to 3 H, and to Zn of the surface; its sort is unchecked against measurements", "r²SCAN": 287.87, "HSE06": 287.82, "PBEsol": 288.03}], "agreement": {"margin": 0.1, "all methods": {"on_each_member's_sign": {"agree": 2, "disagree": 0}, "on_each_pair's_order": {"agree": 0, "disagree": 0, "too_close_to_tell": 1}}, "HSE06 against r²SCAN": {"on_each_member's_sign": {"agree": 2, "disagree": 0}, "on_each_pair's_order": {"agree": 0, "disagree": 0, "too_close_to_tell": 1}, "mean_difference": -0.05, "mean_absolute_difference_as_percent_of_the_mean_size": 0.0, "mean_absolute_difference_in_changes_between_members_as_percent_of_their_mean_size": null}, "PBEsol against r²SCAN": {"on_each_member's_sign": {"agree": 2, "disagree": 0}, "on_each_pair's_order": {"agree": 0, "disagree": 0, "too_close_to_tell": 1}, "mean_difference": 0.155, "mean_absolute_difference_as_percent_of_the_mean_size": 0.1, "mean_absolute_difference_in_changes_between_members_as_percent_of_their_mean_size": null}}}, {"quantity": "shift from the substrate's own line, of a surface atom that the species has changed, in eV", "methods_and_checks": ["Plane-wave PAW DFT in VASP 6.6.1, as the difference of total energies with and without a core hole, corrected on a surface for the hole's periodic images. Each functional takes the same structure, which r²SCAN+rVV10 in our DFT code relaxed, mostly from a learned potential's proposal. Each element's binding energies are tied to one measured line, so the functionals' agreement on their size shows little, and it's their changes between members that test them. The runs have a frozen core, and on our test molecules r²SCAN's 2p shifts of Al, Si, P and S were on average 6 to 7% larger than all-electron PySCF's, by up to 0.6 eV, and some metals' were off by as large a share or more. A small shift whose initial- and final-state parts nearly cancel can be off by a larger one. A member with unlike atoms of an element gives the sort that its note names. Unless the quantity names an element, that atom can be of another element from one member to the next, as the one that binds comes first. Outside metals each face has its own zero, its vacuum level, so a change of binding energy between faces includes that of their potentials, and spectra wouldn't show it as it stands. Members can differ in their site and coverage, and their own records have the known errors."], "members": [{"member": "AlMe₂(OiPr) monomer", "note": "2p3/2 of surface Zn bonded to 3 O, and to C of the species; its sort is unchecked against measurements", "r²SCAN": -0.08, "HSE06": -0.16, "PBEsol": -0.04}, {"member": "AlMe₃ monomer", "note": "2p3/2 of surface Zn bonded to 3 O, and to C of the species; the mean of 1 at -0.10 and 1 at 0.85 in r²SCAN; its sort is unchecked against measurements", "r²SCAN": 0.38, "HSE06": 0.33, "PBEsol": 0.38}], "agreement": {"margin": 0.1, "all methods": {"on_each_member's_sign": {"agree": 1, "disagree": 0, "too_close_to_tell": 1}, "on_each_pair's_order": {"agree": 1, "disagree": 0}}, "HSE06 against r²SCAN": {"on_each_member's_sign": {"agree": 1, "disagree": 0, "too_close_to_tell": 1}, "on_each_pair's_order": {"agree": 1, "disagree": 0}, "mean_difference": -0.065, "mean_absolute_difference_as_percent_of_the_mean_size": 28.3, "mean_absolute_difference_in_changes_between_members_as_percent_of_their_mean_size": 6.5}, "PBEsol against r²SCAN": {"on_each_member's_sign": {"agree": 1, "disagree": 0, "too_close_to_tell": 1}, "on_each_pair's_order": {"agree": 1, "disagree": 0}, "mean_difference": 0.02, "mean_absolute_difference_as_percent_of_the_mean_size": 8.7, "mean_absolute_difference_in_changes_between_members_as_percent_of_their_mean_size": 8.7}}}]}